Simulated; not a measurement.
{"formula": "BiPdSbO6", "space_group": "P-31c", "property": "Seebeck coefficient against doping and temperature", "of": {"carriers": "holes"}, "method": {"name": "Boltzmann equation at a constant relaxation time, on r²SCAN's bands with spin–orbit coupling", "program": "The DFT code and BoltzTraP2 26.3.1", "known_error": "In our only tests with gaps over 1 eV in r²SCAN, on three oxides and TiCoSb, whose gaps reach 2.2 eV, it fell short of all 14 measured coefficients, typically by a third. Our checks add no k-points between the lines that a note describes, so a value can occasionally be off by several times what they show, above all where many bands cross near an edge, as in a supercell."}, "notes": ["Each mass is that of one parabolic band with as many holes and the same conductivity or Seebeck coefficient. Those are of the holes alone, and count the undoped crystal's own among them.", "The values without an axis are for grains of all orientations side by side.", "While one sign of carrier conducts, the coefficient depends on how the relaxation time changes with energy, and not on its length. The second set of values has scattering in proportion to the density of states, which in doped crystals missed measurements by more, nearly always falling short, and sometimes had the wrong sign.", "The highest power factor is sought among the dopings of 10¹⁷ to 10²¹ per cm³ that give the coefficient the carriers' own sign, and leave the Fermi level within 0.5 eV of the gap.", "Doping only moves the Fermi level in the static crystal's bands, which is crude at 10²¹ per cm³. Phonon drag and polarons are left out, and whether the crystal can be so doped or so heated isn't calculated.", "The remaining notes are on the crystal's structure and ground state.", "In our tests on compounds of Rh, Ir, Pd, Pt or Au with oxygen or a halogen, the gap in r²SCAN was typically 30 to 50% narrower than HSE06's, which may itself be too wide."], "caution": "Some of these results are doubtful; see the notes after them.", "structure": {"cell": {"a": 5.239, "c": 9.979}, "sites": [["Bi", "2b", 0, 0, 0], ["Pd", "2c", "1/3", "2/3", 0.25], ["Sb", "2d", "2/3", "1/3", 0.25], ["O", "12i", 0.0008, 0.3648, 0.6404]], "relaxed_in": "r²SCAN", "starting_structure": "a calculated one from the Alexandria database"}, "values": {"net_doping_per_cm3": [1e+18, 1e+19, 1e+20, 1e+21], "seebeck_coefficient_microvolt_per_K": {"300 K": [703, 504, 306, 109], "600 K": [753, 554, 356, 156], "900 K": [724, 582, 384, 185]}, "seebeck_coefficient_with_scattering_by_density_of_states_microvolt_per_K": {"300 K": [687, 488, 293, 103], "600 K": [740, 542, 343, 142], "900 K": [706, 564, 366, 164]}, "seebeck_coefficient_by_axis_microvolt_per_K": {"a": {"300 K": [711, 512, 314, 118], "600 K": [768, 570, 371, 173], "900 K": [739, 599, 401, 202]}, "c": {"300 K": [696, 498, 299, 101], "600 K": [740, 541, 342, 139], "900 K": [709, 565, 367, 165]}}, "conductivity_over_relaxation_time_1e18_per_ohm_m_s": {"300 K": [0.015, 0.15, 1.5, 14], "600 K": [0.014, 0.14, 1.4, 13], "900 K": [0.012, 0.12, 1.2, 11]}, "conductivity_over_relaxation_time_by_axis_1e18_per_ohm_m_s": {"a": {"300 K": [0.0096, 0.096, 0.97, 9.8], "600 K": [0.0096, 0.096, 0.96, 9.5], "900 K": [0.0095, 0.089, 0.89, 8.7]}, "c": {"300 K": [0.026, 0.26, 2.5, 24], "600 K": [0.022, 0.22, 2.1, 19], "900 K": [0.018, 0.17, 1.7, 15]}}, "undoped_seebeck_coefficient_microvolt_per_K": {"600 K": -111, "900 K": -80}, "undoped_seebeck_coefficient_with_scattering_by_density_of_states_microvolt_per_K": {"600 K": -56, "900 K": -94}, "undoped_seebeck_coefficient_by_axis_microvolt_per_K": {"a": {"600 K": -153, "900 K": -84}, "c": {"600 K": -71, "900 K": -75}}, "undoped_conductivity_over_relaxation_time_1e18_per_ohm_m_s": {"600 K": 3.2e-05, "900 K": 0.0042}, "undoped_conductivity_over_relaxation_time_by_axis_1e18_per_ohm_m_s": {"a": {"600 K": 2.3e-05, "900 K": 0.0032}, "c": {"600 K": 4.8e-05, "900 K": 0.0061}}, "undoped_carriers_of_each_sign_per_cm3": {"600 K": 1100000000000000.0, "900 K": 1.6e+17}, "fermi_level_below_the_valence_band_top_eV": {"300 K": [-0.15, -0.09, -0.03, 0.06], "600 K": [-0.35, -0.23, -0.11, 0.03], "900 K": [-0.56, -0.39, -0.21, -0.01]}, "conductivity_mass_in_electron_masses": {"300 K": [1.9, 1.9, 1.9, 2.0], "600 K": [2.1, 2.1, 2.1, 2.2], "900 K": [2.4, 2.4, 2.4, 2.6]}, "seebeck_mass_in_electron_masses": {"300 K": [5.1, 5.0, 4.9, 4.0], "600 K": [3.7, 3.7, 3.7, 3.2], "900 K": [3.1, 3.1, 3.1, 2.8]}, "highest_power_factor_over_relaxation_time_1e10_W_per_m_K2_s": {"300 K": 20, "600 K": 32, "900 K": 37}, "doping_at_that_power_factor_per_cm3": {"300 K": 5e+20, "600 K": 7e+20, "900 K": 1e+21}, "seebeck_coefficient_at_that_power_factor_microvolt_per_K": {"300 K": 173, "600 K": 183, "900 K": 188}, "gap_of_these_bands_eV": 1.42}, "ground_state": {"method": "r²SCAN", "program": "dft", "energy_above_hull_meV_per_atom": 0, "magnetic_order": "none"}, "notes_on_the_results": {"notes": ["The undoped crystal's own electrons and holes change the coefficient by 10 μV/K or more up to 10¹⁸ per cm³ at 900 K, and the second set's often at heavier doping and lower temperature too. Those values hang on the gap, and on giving electrons and holes the same relaxation time. r²SCAN usually makes a gap too narrow. HSE06 gives these bands a gap of 2.10 eV.", "The bands have a gap of 1.42 eV, against a gap of 1.51 eV without spin–orbit coupling.", "Within 0.3 eV of their top, the valence bands have maxima at Γ (one valley) and at M (one valley, 0.01 eV lower). Valleys with a barrier of under 15 meV between them count as one. Where two bands cross, the interpolation can make the crossing look like a valley.", "The sums count the calculated bands' states within 1.2 eV of the band edges, with BoltzTraP2's limit on the Fermi function's argument (fd._FD_XMAX) set to 60. For the second set, our script finds the mean squared velocity at each energy in bins of 0.005 meV, on up to eight randomly shifted k-meshes.", "BoltzTraP2 interpolated the bands from 280 k-points that symmetry leaves distinct, and misses further points near the edges by about 1 meV. The crystal's lattice planes lie up to 10.0 Å apart, so each k-point near a band edge was put on a line of 16 across the zone, at right angles to those planes. As a check, the sums were repeated with lines of half as many, and with a Fourier series that is smoother from one line to the next, each time with other random shifts. That changes the given tables of Seebeck coefficients and conductivities by 3% or less, with a coefficient's size taken as at least 86 μV/K and at most 500.", "The undoped values hang on the gap, and the coefficient above all on the assumption that electrons and holes have the same relaxation time. At 600 K they hold only for a perfect crystal, since a real one's defects can outnumber so few carriers. At 300 K so few carriers cross the gap that they aren't given."]}, "run_times": {"this_property": ["r²SCAN+SOC single point with band energies, 3 runs (18 atoms, 48 k-points): from 8 s (bands at 28 k-points) to 86 s (bands at 130 k-points) on 16 vCPUs, summing to 1.8 min.", "r²SCAN+SOC single point with band energies (18 atoms, 48 k-points, bands at 161 k-points): 49 s on 16 vCPUs (Intel Xeon).", "BoltzTraP2, band interpolation and Boltzmann transport, 3 runs (18 atoms, 11 bands): from 21 s to 22 s (both of those: 280 irreducible k-points) on 4 vCPUs (AMD EPYC), summing to 64 s.", "BoltzTraP2, band interpolation and search for valleys (18 atoms, 11 bands, 125 irreducible k-points): 2 s on 4 vCPUs (Intel Xeon).", "Together these used 46 vCPU-minutes."]}}